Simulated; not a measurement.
{"formula": "V5S8", "space_group": "C2/m", "property": "a calculation that gave no result", "of": {"calculation": "a core-hole calculation", "settings": {"element": "V", "functional": "hse06"}}, "method": {"name": "a core-hole calculation in HSE06, for the crystal as relaxed in r²SCAN", "program": "dft"}, "notes": ["The remaining notes are on the crystal's structure and ground state.", "r²SCAN can choose the wrong magnetic order, or give one to a crystal that really has none."], "caution": "The crystal's structure or ground state is in some doubt; see the notes after the results.", "structure": {"cell": {"a": 11.394, "b": 6.846, "c": 8.06, "beta": 134.03}, "sites": [["V", "2a", 0, 0, 0], ["V", "4h", 0, 0.2804, 0.5], ["V", "4i", 0.2776, 0, 0.0348], ["S", "4i", 0.0143, 0, 0.3187], ["S", "4i", 0.4437, 0, 0.6578], ["S", "8j", 0.2101, 0.2457, 0.1675]], "relaxed_in": "r²SCAN", "starting_structure": "a calculated one from the Materials Project"}, "ground_state": {"method": "r²SCAN", "program": "dft", "energy_above_hull_meV_per_atom": 0, "magnetic_order": "antiferromagnetic"}, "notes_on_the_results": {"notes": ["The supercell needed more memory than a run is given here.", "The remaining notes are on the crystal's structure and ground state.", "Only estimates put some other structures of this formula higher, so one may still be lower. They rest partly on a stored DFT result in the DFT code's r²SCAN+rVV10, shifted by a fit to the scale of the DFT code's r²SCAN, and partly on a structure that a learned potential relaxed, and DFT didn't.", "In its magnetic order, a distortion strains the crystal by up to 0.9% and shifts atoms by up to 0.07 Å, which is averaged out in the structure that is given.", "Calculated moments can open a gap as narrow as this crystal's in one that is really a metal, as r²SCAN's do in TaSe₂, though a real gap may also be wider."]}, "run_times": {"this_calculation": ["HSE06 single point (26 atoms, 32 k-points, spin-polarised): 2.2 min on 16 vCPUs (AMD EPYC).", "PBEsol+U DFPT permittivity and Born charges with their ground state (26 atoms, 90 k-points, 576-point k-mesh for the field's response in a reduced basis, spin-polarised): 59 min on 32 vCPUs (Intel Xeon).", "pydefect, image-charge correction: 2 s on 4 vCPUs (AMD EPYC).", "HSE06 ΔSCF core-level binding energy from a ground state and a core-hole run, out of memory (104 atoms, 8 k-points, spin-polarised): 20 s on 32 vCPUs (AMD EPYC).", "Together these used 32 vCPU-hours."]}}